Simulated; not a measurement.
{"formula": "MoNi6Rh", "space_group": "Fmmm", "property": "orbital make-up of the electronic states", "method": {"name": "r²SCAN, with Löwdin's projections of the states", "program": "our DFT code", "known_error": "In our tests on 61 crystals, our DFT code and VASP agreed within 0.05 eV on a centre and 1 point on a share nine times in ten, but another choice of orbitals often changes a share by 10 to 60% of itself, and typically moves a centre by 0.1 eV, or by 0.3 for an early metal's d and 0.7 for a metal's p."}, "notes": ["Our DFT code projects the states on free atoms' orbitals, made orthogonal by Löwdin's method, and our own script averages over energy, so counts and shares are approximate.", "A shell's centre is the mean energy of the middle 80% of its filled states, over all its element's atoms, and its marks are the means around their 10% and 90% points. Its count includes its share of the bonds, so a formally empty shell has one too.", "Energies are from the Fermi level, and states are counted down to −12 eV, or −17 for Mo 4d. A shell may have gaps between its marks, so its centre is a mean and needn't be a level. Weight in a distant band can pull a mark far out, and the centre too.", "Densities of states are of both spins, and are converged to about 5%, except beside narrow peaks and in dips. Those at the Fermi level are averaged over about 0.1 eV, so beside a steep edge they take in its tail.", "The rest of the states lies in shells that aren't named, such as most elements' outer s, or in no orbital, as between the atoms. Most metals' empty p shells aren't projected on, so their neighbours' counts and shares take in part of that weight."], "caution": "The crystal's structure or ground state is in some doubt; see the notes after the results.", "structure": {"cell": {"a": 5.109, "b": 7.113, "c": 10.092}, "sites": [["Mo", "4a", 0, 0, 0], ["Ni", "8i", 0, 0, 0.2484], ["Ni", "16j", 0.25, 0.25, 0.1289], ["Rh", "4b", 0, 0, 0.5]], "relaxed_in": "r²SCAN", "starting_structure": "a calculated one from the Alexandria database"}, "values": {"filled_shells": {"Mo 4d": {"electrons_per_atom": 5.3, "centre_eV": -3.54, "lower_mark_eV": -5.5, "upper_mark_eV": -1.0}, "Ni 3d": {"electrons_per_atom": 8.8, "centre_eV": -1.97, "lower_mark_eV": -4.0, "upper_mark_eV": -0.4}, "Rh 4d": {"electrons_per_atom": 8.3, "centre_eV": -3.38, "lower_mark_eV": -5.4, "upper_mark_eV": -0.6}}, "states_at_the_fermi_level_per_eV_per_atom": 0.9, "mean_states_per_eV_per_atom_in_ranges_from_the_fermi_level": {"−1.5 to 0 eV": 1.93, "−0.3 to 0 eV": 1.58, "0 to 0.3 eV": 0.74, "0 to 1.5 eV": 0.83}, "shares_at_the_fermi_level_percent": {"Ni 3d": 74, "Rh 4d": 14, "Mo 4d": 7, "the rest": 6}, "states_at_the_fermi_level_per_eV_per_atom_of_its_element": {"Mo 4d": 0.49, "Ni 3d": 0.88, "Rh 4d": 0.99}}, "ground_state": {"method": "r²SCAN", "program": "our DFT code", "energy_above_hull_meV_per_atom": 88, "magnetic_order": "antiferromagnetic", "kind_of_order_is_decided_in_this_method": false}, "notes_on_the_results": {"notes": ["Within 1.5 eV of the Fermi level the density of states, per eV and atom and averaged over about 0.1 eV, is highest (2.31) at −0.40 eV. Within 1.5 eV of the Fermi level it is lowest (0.63) at +1.05 eV.", "The remaining notes are on the crystal's structure and ground state.", "The magnetic order is undecided, since the lowest states are too close to rank with confidence. Only some starts reach its moments, and DFT often gives such a metal moments that the real one lacks, so this one's may not be real."]}, "run_times": {"this_property": ["Our DFT code, r²SCAN single point with density of states (16 atoms, 252 k-points, 1,872-point k-mesh for the density of states, spin-polarised): 94 s on 16 vCPUs (Intel Xeon)."]}}